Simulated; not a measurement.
{"formula": "Li3Cd2AuO6", "space_group": "C2/m", "property": "effective masses", "method": {"name": "r²SCAN without spin–orbit coupling or phonons, as the bare bands' conductivity masses, averaged over each edge's carriers at 300 K", "program": "The DFT code and BoltzTraP2 26.3.1", "known_error": "We have no test on the edges of a gap that may lie between d levels, whose masses depend strongly on the functional."}, "notes": ["A carrier's mass is the harmonic mean over directions.", "The distance to the next band is the least at one k-point, among the states within 0.1 eV of the edge.", "Spin–orbit coupling on its heavy atoms can change the masses markedly.", "Coordinates of k are in the reciprocal axes of the conventional cell.", "The remaining notes are on the crystal's structure and ground state.", "The gap of an oxide of Zn, Cd, In or tetravalent Sn in r²SCAN is often half the real one."], "structure": {"cell": {"a": 5.498, "b": 9.874, "c": 5.198, "beta": 109.3}, "sites": [["Li", "2a", 0, 0, 0], ["Li", "4g", 0, 0.3694, 0], ["Cd", "4h", 0, 0.1711, 0.5], ["Au", "2d", 0, 0.5, 0.5], ["O", "4i", 0.2734, 0, 0.7344], ["O", "8j", 0.2195, 0.3566, 0.7464]], "relaxed_in": "r²SCAN", "starting_structure": "a calculated one from the Alexandria database"}, "values": {"electron_mass_mₑ": 1.1, "electron_masses_by_direction_mₑ": {"at 8° from [101]": 0.6, "along b": 1.2, "at 5° from [10−1]": 3.9}, "electron_density_of_states_mass_mₑ": 1.4, "effective_density_of_conduction_states_at_300_K_per_cm3": 4e+19, "conduction_bottom_at": "zone-boundary point k = (0, 1, 0.5)", "distance_to_the_next_conduction_band_eV": 0.42, "hole_mass_mₑ": 2.0, "hole_masses_by_direction_mₑ": {"at 15° from the normal to the ab plane": 1.7, "at 15° from a": 2.2, "along b": 2.3}, "hole_density_of_states_mass_mₑ": 3.6, "effective_density_of_valence_states_at_300_K_per_cm3": 1.7e+20, "valence_top_at": "zone-boundary point k = (0.5, 0.5, −0.5)", "distance_to_the_next_valence_band_eV": 0.07}, "ground_state": {"method": "r²SCAN", "program": "dft", "energy_above_hull_meV_per_atom": 43, "magnetic_order": "none"}, "run_times": {"this_property": ["r²SCAN single point with band energies, 5 runs (12 atoms, 80 k-points): from 8 s (bands at 125 k-points) to 30 s (bands at 320 k-points) on 16 vCPUs (Intel Xeon), summing to 82 s.", "BoltzTraP2, band interpolation and Boltzmann transport (12 atoms, 6 bands, 635 irreducible k-points): 10 s on 4 vCPUs (AMD EPYC).", "Together these used 23 vCPU-minutes."]}}